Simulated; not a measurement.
{"formula": "KSeH", "space_group": "P2_1/m", "property": "orbital make-up of the electronic states", "method": {"name": "r²SCAN+rVV10, with Löwdin's projections of the states", "program": "our DFT code", "known_error": "In our tests on 61 crystals, our DFT code and VASP agreed within 0.05 eV on a centre and 1 point on a share nine times in ten, but another choice of orbitals often changes a share by 10 to 60% of itself, and typically moves a centre by 0.1 eV, or by 0.3 for an early metal's d and 0.7 for a metal's p."}, "notes": ["Our DFT code projects the states on free atoms' orbitals, made orthogonal by Löwdin's method, and our own script averages over energy, so counts and shares are approximate.", "A shell's centre is the mean energy of the middle 80% of its filled states, over all its element's atoms, and its marks are the means around their 10% and 90% points. Its count includes its share of the bonds, so a formally empty shell has one too.", "Energies are from the valence-band top, and states are counted down to −12 eV, or −17 for K 3p and Se 4p. A shell may have gaps between its marks, so its centre is a mean and needn't be a level. Weight in a distant band can pull a mark far out, and the centre too.", "The shares of the highest filled and the lowest empty state are means over any states that are degenerate with them. Those within 0.3 eV can differ, since a flatter band nearby can outweigh that state.", "These states are calculated without spin–orbit coupling, which would split Se 4p.", "The remaining notes are on the crystal's structure and ground state.", "The gap in r²SCAN+rVV10 is typically 20 to 30% too narrow, by our tests."], "caution": "Some of these results are doubtful; see the notes after them.", "values": {"filled_shells": {"K 3p": {"electrons_per_atom": 6.0, "centre_eV": -12.92, "lower_mark_eV": -13.1, "upper_mark_eV": -12.6}, "H 1s": {"electrons_per_atom": 0.8, "centre_eV": -5.77, "lower_mark_eV": -11.9, "upper_mark_eV": -3.9}, "Se 4p": {"electrons_per_atom": 4.9, "centre_eV": -1.28, "lower_mark_eV": -4.2, "upper_mark_eV": -0.3}}, "shares_within_0.3_eV_of_the_valence_band_top_percent": {"Se 4p": 98, "the rest": 2}, "shares_within_0.3_eV_of_the_conduction_band_bottom_percent": {"Se 4p": 10, "H 1s": 9, "the rest": 81}, "shares_of_the_highest_filled_state_percent": {"Se 4p": 99, "the rest": 1}, "shares_of_the_lowest_empty_state_percent": {"H 1s": 6, "Se 4p": 6, "the rest": 88}}, "structure": {"cell": {"a": 4.403, "b": 5.125, "c": 6.754, "beta": 101.78}, "sites": [["K", "2e", 0.2497, 0.25, 0.2558], ["H", "2e", 0.5448, 0.25, 0.8931], ["Se", "2e", 0.2437, 0.25, 0.7502]], "relaxed_in": "r²SCAN+rVV10", "starting_structure": "a calculated one from the Alexandria database"}, "ground_state": {"method": "r²SCAN+rVV10", "program": "our DFT code", "energy_above_hull_meV_per_atom": 0, "magnetic_order": "none"}, "notes_on_the_results": {"notes": ["The highest energy at which K 3p holds most of the states is −12.80 eV, and the next band begins 0.45 eV above that.", "The rest of the states lies in shells that aren't named, such as most elements' outer s, or in no orbital, as between the atoms. At the conduction-band bottom it is so large that the named shells are a poor description. Most metals' empty p shells aren't projected on, so their neighbours' counts and shares take in part of that weight."]}, "run_times": {"this_property": ["Our DFT code, r²SCAN+rVV10 single point with density of states (6 atoms, 120 k-points, 1,287-point k-mesh for the density of states): 17 s on 16 vCPUs (Intel Xeon)."]}}